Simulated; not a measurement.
{"formula": "Sc4MgAl3", "space_group": "P4/mmm", "property": "Bader charges", "method": {"name": "r²SCAN, with Bader's analysis of the density", "program": "our DFT code", "known_error": "In our tests on over 100 crystals, our DFT code's and VASP's mean charges of an element differed by 0.01 e in the median, and by about 0.3 e at most, in perchlorates, where our DFT code's match a calculation with all the electrons."}, "notes": ["Sites are numbered by element in the order of the structure's list, and are given only where an element's atoms differ by 0.05 e or more.", "A Bader charge is not an oxidation state: in a salt it's usually smaller, and in an alloy it also counts how the atoms share the space.", "Our own script averages the atoms' charges, and gives any maximum of the density on a bond between two like atoms of a non-metal or metalloid to those atoms.", "Electrons between the atoms, as in an electride, count as an atom's unless the density has a maximum there."], "structure": {"cell": {"a": 4.82, "c": 6.873}, "sites": [["Sc", "4i", 0, 0.5, 0.2548], ["Mg", "1a", 0, 0, 0], ["Al", "1b", 0, 0, 0.5], ["Al", "1c", 0.5, 0.5, 0], ["Al", "1d", 0.5, 0.5, 0.5]], "relaxed_in": "r²SCAN", "starting_structure": "a calculated one from the Alexandria database"}, "values": {"mean_charges_e": {"Sc": 1.24, "Mg": 1.17, "Al": -2.04}, "charges_of_unlike_sites_e": {"Al1": -2.05, "Al2": -2.71, "Al3": -1.37}, "mean_basin_volumes_Å3": {"Sc": 13.5, "Mg": 8.7, "Al": 32.3}}, "ground_state": {"method": "r²SCAN", "program": "our DFT code", "energy_above_hull_meV_per_atom": 6, "magnetic_order": "none"}, "run_times": {"this_property": ["Our DFT code, r²SCAN single point with Bader charges (8 atoms, 500 k-points): 18 s on 4 vCPUs (AMD EPYC)."]}}